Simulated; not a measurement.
{"formula": "Ba(N3)Cl", "space_group": "P2_1/m", "property": "orbital make-up of the electronic states", "method": {"name": "r²SCAN, with Löwdin's projections of the states", "program": "our DFT code", "known_error": "In our tests on 61 crystals, our DFT code and VASP agreed within 0.05 eV on a centre and 1 point on a share nine times in ten, but another choice of orbitals often changes a share by 10 to 60% of itself, and typically moves a centre by 0.1 eV, or by 0.3 for an early metal's d and 0.7 for a metal's p."}, "notes": ["Our DFT code projects the states on free atoms' orbitals, made orthogonal by Löwdin's method, and our own script averages over energy, so counts and shares are approximate.", "A shell's centre is the mean energy of the middle 80% of its filled states, over all its element's atoms, and its marks are the means around their 10% and 90% points. Its count includes its share of the bonds, so a formally empty shell has one too.", "What a shell has below the lowest energy that is counted, as in the 2s bands of N, O and F, is left out, so its count can be short.", "Energies are from the valence-band top, and states are counted down to −12 eV, or −17 for Ba 5p. A shell may have gaps between its marks, so its centre is a mean and needn't be a level. Weight in a distant band can pull a mark far out, and the centre too.", "The shares of the highest filled and the lowest empty state are means over any states that are degenerate with them. Those within 0.3 eV can differ, since a flatter band nearby can outweigh that state.", "The rest of the states lies in shells that aren't named, such as most elements' outer s, or in no orbital, as between the atoms. Most metals' empty p shells aren't projected on, so their neighbours' counts and shares take in part of that weight.", "The empty d shell of Ba is projected on for the shares, and not for the counts.", "The d shell of Ba is wide enough to take in part of the neighbours' states, so its weight in the filled states can be too high.", "These states are calculated without spin–orbit coupling, which would split Ba 5p.", "The remaining notes are on the crystal's structure and ground state.", "r²SCAN makes azides too stable beside N₂. So an azide can seem stable though the real one would release energy by giving off N₂.", "The gap in r²SCAN is typically 20 to 30% too narrow, by our tests."], "structure": {"cell": {"a": 5.6, "b": 4.519, "c": 7.838, "beta": 101.45}, "sites": [["Ba", "2e", 0.1842, 0.25, 0.2625], ["N", "2e", 0.1388, 0.25, 0.8788], ["N", "2e", 0.3457, 0.25, 0.8669], ["N", "2e", 0.5507, 0.25, 0.8572], ["Cl", "2e", 0.7373, 0.25, 0.4467]], "relaxed_in": "r²SCAN", "starting_structure": "a calculated one from the Materials Project"}, "values": {"filled_shells": {"Ba 5p": {"electrons_per_atom": 6.0, "centre_eV": -10.95, "lower_mark_eV": -11.1, "upper_mark_eV": -10.1}, "N 2p": {"electrons_per_atom": 3.3, "centre_eV": -3.94, "lower_mark_eV": -6.8, "upper_mark_eV": -0.2}, "Cl 3p": {"electrons_per_atom": 5.8, "centre_eV": -1.56, "lower_mark_eV": -2.1, "upper_mark_eV": -1.0}}, "shares_within_0.3_eV_of_the_valence_band_top_percent": {"N 2p": 93, "Cl 3p": 3, "Ba 5d": 2, "the rest": 2}, "shares_within_0.3_eV_of_the_conduction_band_bottom_percent": {"N 2p": 49, "Ba 5d": 42, "Cl 3p": 1, "the rest": 8}, "shares_of_the_highest_filled_state_percent": {"N 2p": 88, "Cl 3p": 9, "the rest": 2}, "shares_of_the_lowest_empty_state_percent": {"Ba 5d": 46, "N 2p": 44, "Cl 3p": 1, "the rest": 10}}, "ground_state": {"method": "r²SCAN", "program": "our DFT code", "energy_above_hull_meV_per_atom": 20, "magnetic_order": "none"}, "notes_on_the_results": {"notes": ["The highest energy at which Ba 5p holds most of the states is −10.61 eV, and the next band begins 3.70 eV above that."]}, "run_times": {"this_property": ["Our DFT code, r²SCAN single point with density of states, 2 runs (10 atoms, 120 k-points, 960-point k-mesh for the density of states): 20 to 23 s each on 16 vCPUs (AMD EPYC).", "Of these, the runs added for the analysis of the shells (methods run: r²SCAN) used 5.3 vCPU-minutes.", "Of these, the runs added for the analysis of the band edges (methods run: r²SCAN) used 6.1 vCPU-minutes.", "A calculation may also rest on runs that weren't added for it."]}}